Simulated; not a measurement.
{"property": "binding of a point defect to a dislocation", "host": "SiC", "host_structure": "zinc-blende", "dislocation": "30° Shockley partial", "burgers_vector": "1/6⟨112⟩, 1.78 Å long", "line": "⟨110⟩", "glide_plane": "{111}", "core": "C core", "form": "glide set, with its core atoms paired along the line", "defect": "N in place of C", "series": ["Substitutes for C, and its vacancy, at the 30° Shockley partial (C core) in 3C-SiC, by defect", "N in place of C at the dislocations of 3C-SiC, by dislocation"], "definition": "The defect's energy in the perfect crystal less that at its best place found at the core, each over the same cell without it, so that a positive value means attraction. The defect is defined by the atoms added and removed, and may take any shape. The main value has the Fermi level at the middle of each method's own gap, and on each side the charge that HSE06 makes stable there, among those found. The cores' own bands keep their filling.", "cell": "A periodic cell of 576 atoms, 12.3 Å long along the line, has two straight dislocations of opposite sign, joined by a ribbon of intrinsic stacking fault. Each lies 15 Å from the nearest other, and the cell was strained to cancel its mean stress, except along the line. The two cores are chemically unlike. One dislocation takes the defect.", "method": "Plane-wave PAW DFT in our DFT code, at 0 K, with no vibrations or spin–orbit coupling. Every run has a cutoff of 330 eV (the middle of its fade, and below the program's default for many elements) and Gaussian smearing of 0.01 eV. r²SCAN relaxed the structures, at its own lattice. The values in HSE06 and a dielectric-dependent r²SCAN hybrid (15.3% exact exchange, which is 1/ε∞ in r²SCAN) are single points on those. Each supercell's energy follows our DFT code's search for lower electronic states, magnetic ones included. The reference is a perfect supercell of 576 atoms with the same length along the line. Forces are under 0.02 eV/Å, at the k-point (¼, ¼, ¼). Charged cells have Kumagai and Oba's correction, with r²SCAN's static permittivity (a mean of 9.8), and the two cells are aligned by the potential at the atoms farthest from the cores. A charge counts only where our own test finds its carriers bound to the defect, and not spread through the cell or along a core. A carrier that only a hybrid's own relaxation would trap is missed.", "search": "At the core the learned potential PET-MAD made 62 relaxations, from unlike sites and from random leaps. At each charge of the main search another learned potential relaxed 40 starts. DFT relaxed 17 structures: the lowest of those and some sites picked for their strain or bonding, and at other charges its own lowest and some with a bond opened. The perfect crystal was searched likewise, with 3 in DFT.", "known_errors": "This kind of calculation missed its small check against measurements. In Si, r²SCAN binds neutral O 44% and neutral B 90% more strongly than measured, and neutral Au 53% more weakly, though measurements average over sites. A weaker check of sites, mostly against images of nitride alloys, passed with 9 of 10: in eight cases in GaN, AlN and diamond (four from one experiment) r²SCAN puts the solute on the observed side of the core, as its size alone would, and in GaN it picks the dislocation that gathers more Al, but not the one that gathers more Mg. Binding energies in other hosts, and the charge levels, are unchecked. In 15 repeats, a cell with 1.8 times the atoms changed r²SCAN's binding by 0.025 eV (3%) on average, and by up to 0.08 eV (20%) for a charged dopant in GaAs. In 5, a longer line changed it by 0.016 eV (1%) on average. In 29 random cases, two searches from different seeds, one twice as wide and neither with exchanges of atoms, gave main values within 0.05 eV in 25. For a vacancy and an interstitial in SiC they differed by 0.6 and 0.7 eV (19 and 66%). In 6 cases the energy at some charge differed by over 0.1 eV, so the other charges and the levels are less sure. On 67 bindings in 14 semiconductors, r²SCAN in VASP differed by 0.024 eV (2%) on average, and at most by 0.18 eV (43%), for Cu in InP. That leaves out five in which VASP ended in another spin state, and those in which it gave no value. In 58 tests of r²SCAN, PBEsol and RPBE on small cells, these settings gave forces within 0.5% of those at 600 eV with the default cores.", "charge": {"at_the_core": 0, "in_the_perfect_crystal": 1}, "binding_energy_eV": {"r²SCAN": 1.23, "HSE06": 0.82, "dielectric-dependent r²SCAN hybrid": 1.21}, "agreement": "All find attraction. They span 0.41 eV, or 38% of their mean size.", "second_code": {"about": "r²SCAN single points on the same structures and k-points, in VASP at 520 eV with its own PAW files and from the same starting moments, with the charge +1 on both sides.", "binding_eV": {"VASP": 0.39, "our DFT code": 0.39}}, "by_charge": {"+1": {"r²SCAN at the core": "4 Si at 1.83–1.91 Å, 0.0 μB", "r²SCAN in the perfect crystal": "4 Si at 1.91 Å, 0.0 μB", "binding_eV": {"r²SCAN": 0.39, "HSE06": 0.4}}, "0": {"r²SCAN at the core": "3 Si at 1.75–1.76 Å, 1.0 μB", "r²SCAN in the perfect crystal": "leaves electrons in a band"}, "−1": {"r²SCAN at the core": "3 Si at 1.74–1.76 Å, 0.0 μB", "r²SCAN in the perfect crystal": "leaves electrons in a band"}, "−3": {"r²SCAN at the core": "leaves electrons in a band", "r²SCAN in the perfect crystal": "not calculated"}}, "charge_levels": {"about": "Transitions between the charges that count, in eV above the perfect crystal's valence edge, so with no shallow, hydrogen-like ones. HSE06 has only the charges that r²SCAN makes stable in or near its gap, at the core or in the crystal. The core's are given only within the window in which the clean core stays neutral, as judged by the clean array's bands and by opening a bond to trap two carriers.", "r²SCAN": {"crystal's_gap": 1.72, "in_the_perfect_crystal": "none found", "window": [0.49, 1.72], "at_the_core": {"0/−1": 1.4}, "binding_eV_with_the_Fermi_level_at_the_window's_ends": [0.86, 2.41]}, "HSE06": {"crystal's_gap": 2.23, "in_the_perfect_crystal": "none found", "window": [0.53, 2.23], "at_the_core": {"+1/0": 0.69, "0/−1": 1.77}, "binding_eV_with_the_Fermi_level_at_the_window's_ends": [0.4, 2.4]}}, "by_place": {"about": "r²SCAN's binding at each unlike place that it relaxed, with the charge +1 there and in the perfect crystal. It leaves out 3 where the defect didn't hold that charge or the other dislocation changed, which may be lower.", "columns": ["x from the core's middle (Å)", "y", "the clean site's volume (% over the crystal's)", "nearest atoms", "binding (eV)"], "rows": [[0.8, -3.0, -6.5, "4 Si at 1.83–1.91 Å", 0.39], [2.5, -0.4, -5.1, "4 Si at 1.82–1.93 Å", 0.34], [-2.8, -0.4, -4.8, "4 Si at 1.81–1.94 Å", 0.32], [7.5, 7.2, 0.2, "4 Si at 1.91–1.92 Å", -0.02, "between the dislocations"], [-1.6, 2.1, 7.1, "4 Si at 1.92–2.00 Å", -0.18]]}, "structures_in_r²SCAN": {"about": "Of the main states. Atoms are given in Å from the guest, with z along the line, and at the core y normal to {111}. The crystal's nearest neighbours are 1.89 Å apart. A Löwdin charge depends on its basis, and suits only a comparison of the two places.", "clean_core": {"period_ang": 6.16, "in_6.16_ang_of_line": {"rings_of_3_4_5_or_7_atoms": {"5": 3}, "atoms_without_their_four_usual_neighbours": {"C bonded to 1 C and 3 Si": 2}}, "shortest_and_longest_bonds_ang": {"Si–C": [1.81, 1.98], "C–C": [1.74, 1.74]}, "least_and_greatest_bond_angle_deg": [89, 128]}, "at_the_core": {"ang_from_the_core's_middle": 0.5, "side": "the extra half-plane's (compressed)", "clean_site's_Voronoi_volume_percent_over_the_crystal's": -4.2, "clean_site's_neighbours": {"C": 1, "Si": 3}, "electron's_potential_energy_at_the_clean_site_over_the_far_atoms'_eV": -0.61, "nearest_atoms": "3 Si at 1.75–1.76 Å", "ang_off_its_site": 0.72, "host_atoms_that_moved_over_0.3_bonds": 1, "Lowdin_charge_e": -0.98, "moment_added_to_the_cell_muB": 1.0, "guest's_Hirshfeld_moment_muB": 0.02, "atoms": ["N 0.00 0.00 0.00", "Si 1.56 0.75 -0.27", "Si -1.54 0.75 0.34", "Si -0.01 -1.76 0.03", "C -2.47 0.15 -1.25", "C 2.51 0.15 1.28", "C 0.85 -2.36 -1.54", "C -1.76 -2.38 0.17", "C 0.86 -2.40 1.55", "C 1.39 2.61 -0.56", "C -1.36 2.64 0.64", "C 2.47 0.15 -1.80", "C -2.48 0.15 1.86", "C 0.00 0.01 3.15", "Si 1.59 0.78 2.79", "Si -1.57 0.76 -2.83"]}, "in_the_perfect_crystal": {"nearest_atoms": "4 Si at 1.91 Å", "ang_off_its_site": 0.0, "host_atoms_that_moved_over_0.3_bonds": 0, "Lowdin_charge_e": -0.86, "moment_added_to_the_cell_muB": 0.0, "charge_correction_eV": 0.1, "atoms": ["N 0.00 0.00 0.00", "Si 0.00 -1.91 0.00", "Si 1.80 0.64 0.00", "Si -0.90 0.64 1.56", "Si -0.90 0.64 -1.56", "C -0.88 2.50 -1.53", "C 0.88 -2.50 -1.53", "C 0.88 -2.50 1.53", "C -0.88 2.50 1.53", "C 2.65 0.00 1.53", "C -2.65 0.00 1.53", "C 2.65 0.00 -1.53", "C -2.65 0.00 -1.53", "C 1.76 2.50 0.00", "C -1.77 -2.50 0.00", "C 0.00 0.00 3.06", "C 0.00 0.00 -3.06"]}}, "run_times": ["r²SCAN relaxation of the host alone in the dipole's cell, with a search for lower electronic states, in our DFT code (576 atoms): 290 s on 16 vCPUs (AMD EPYC).", "a search of a defect's sites and shapes, with the learned potential PET-MAD, 2 runs (576 atoms): 288 to 313 s each on 16 vCPUs (AMD EPYC, Intel Xeon).", "r²SCAN relaxation of the defect in the dipole's cell, with a search for lower electronic states, in our DFT code, 17 runs (576 atoms): 19 to 82 s each on one H100.", "relaxations with a learned potential, and not DFT, 7 runs (576 atoms): 4 to 10 s each on one shared H100.", "r²SCAN relaxation of the host after the guest has left, in the dipole's cell, with a search for lower electronic states, in our DFT code, 2 runs (576 atoms): 20 to 21 s each on one H100.", "HSE06 single point of the defect in the dipole's cell, with a search for lower electronic states, in our DFT code, 3 runs (576 atoms): 30 to 32 s each on one H100.", "HSE06 single point of the host alone in the dipole's cell, with a search for lower electronic states, in our DFT code (576 atoms): 27 s on one H200.", "r²SCAN relaxation of carriers that the clean core traps, in the dipole's cell, with a search for lower electronic states, in our DFT code, 2 runs (576 atoms): 24 to 25 s each on one H100.", "HSE06 single point of carriers that the clean core traps, in the dipole's cell, with a search for lower electronic states, in our DFT code (576 atoms): 36 s on one H100.", "dielectric-dependent r²SCAN hybrid single point of the defect in the dipole's cell, with a search for lower electronic states, in our DFT code (576 atoms): 38 s on one H100.", "dielectric-dependent r²SCAN hybrid single point of the host alone in the dipole's cell, with a search for lower electronic states, in our DFT code (576 atoms): 38 s on one H200.", "r²SCAN relaxation of the host alone in the perfect supercell, with a search for lower electronic states, in our DFT code (576 atoms): 245 s on 16 vCPUs (AMD EPYC).", "r²SCAN relaxation of the defect in the perfect supercell, with a search for lower electronic states, in our DFT code, 3 runs (576 atoms): 257 to 796 s each on 16 vCPUs (AMD EPYC).", "HSE06 single point of the defect in the perfect supercell, with a search for lower electronic states, in our DFT code (576 atoms): 30 s on one H200.", "HSE06 single point of the host alone in the perfect supercell, with a search for lower electronic states, in our DFT code (576 atoms): 29 s on one H200.", "dielectric-dependent r²SCAN hybrid single point of the defect in the perfect supercell, with a search for lower electronic states, in our DFT code (576 atoms): 43 s on one H200.", "dielectric-dependent r²SCAN hybrid single point of the host alone in the perfect supercell, with a search for lower electronic states, in our DFT code (576 atoms): 36 s on one H200."]}